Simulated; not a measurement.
{"formula": "CsErZnTe3", "space_group": "Cmcm", "property": "the band gap in LAK, TASK, mTASK or HLE17, semilocal stand-ins for a hybrid", "method": {"name": "a meta-GGA made for gaps, starting from the crystal as relaxed in r²SCAN+rVV10", "program": "VASP 6.6.1", "settings": {"functional": "LAK"}, "run_in": "LAK", "in_general": "Each meta-GGA is self-consistent on the ground state's structure and magnetic order, without spin–orbit coupling. In our tests against measured gaps, mean errors for s–p semiconductors and wide-gap insulators were: TASK +0.1 and −0.5 eV, mTASK +0.4 and +0.5, LAK −0.2 and −2.4, HLE17 −0.3 and −1.7, and r²SCAN −0.6 and −2.5. All were low for oxides with empty d shells, and TASK averaged −0.7 in oxides and fluorides. VASP gives the levels, and our own scripts find the band edges. Any check in GPAW calls Libxc through a wrapper of our own for LAK and HLE17, and makes some of its PAW files afresh.", "caveats": ["Our PAW files hold the 4f electrons of Er in the core, as those of a trivalent ion, so its 4f moments and levels are left out unless a method treats that shell by name."]}, "structure": {"cell": {"a": 4.353, "b": 16.746, "c": 11.537}, "sites": [["Cs", "4c", 0, 0.2552, 0.25], ["Er", "4a", 0, 0, 0], ["Zn", "4c", 0, 0.5402, 0.25], ["Te", "4c", 0, 0.942, 0.25], ["Te", "8f", 0, 0.3779, 0.5555]], "relaxed_in": "r²SCAN+rVV10", "starting_structure": "a measured one from the Crystallography Open Database"}, "values": {"band_gap_in_LAK_in_eV": 1.81, "excess_of_the_least_direct_gap_over_the_band_gap_in_LAK_in_eV": 0.01}, "notes_on_the_results": {"notes": ["Band gap in LAK, by VASP, on the structure that r²SCAN+rVV10 gave: 1.81 eV, indirect, from Γ to the zone-boundary point k = (0, 1, 0). The least direct gap is 1.82 eV, at Γ. Here k is in the reciprocal axes of the conventional cell.", "Band gap in r²SCAN+rVV10 itself, by our DFT code in the ground state: 1.71 eV, direct, at Γ."]}, "run_times": {"this_calculation": ["VASP, LAK ground state and band-edge search (12 atoms, 24 k-points): 6.0 min on 16 vCPUs (AMD EPYC)."]}}